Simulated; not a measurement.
{"formula": "Sr2YAg5S6", "space_group": "C2/m", "property": "point defect", "of": {"defect": "Sr on Ag's site", "site": ["Ag", "2a", 0, 0, 0]}, "method": {"name": "HSE06 supercell at one k-point, with the atoms held where r²SCAN left them after a search in PBEsol, and corrected for its size", "program": "VASP 6.6.1, with our DFT code for the band gap and the permittivities, and pydefect 0.10.1 for the correction"}, "notes": ["This Sr has its usual valence at a charge of +1, so at −1 the last electrons may be trapped on the host's atoms beside it. Only the nearest neighbours are listed, so longer bonds may be left out.", "The remaining notes are on the crystal's structure and ground state.", "r²SCAN puts Cu's and Ag's filled d levels too high, so such a compound's gap is typically 0.6 to 1.1 eV too narrow, and can close."], "caution": "Some of these results are doubtful; see the notes after them.", "structure": {"cell": {"a": 13.724, "b": 4.048, "c": 11.226, "beta": 96.6}, "sites": [["Ag", "2a", 0, 0, 0], ["Ag", "4i", 0.0122, 0, 0.2509], ["Ag", "4i", 0.3479, 0, 0.0415], ["Sr", "4i", 0.2568, 0, 0.6953], ["Y", "2d", 0, 0.5, 0.5], ["S", "4i", 0.1289, 0, 0.4504], ["S", "4i", 0.1579, 0, 0.1135], ["S", "4i", 0.3998, 0, 0.271]], "relaxed_in": "r²SCAN", "starting_structure": "a calculated one, made by putting other elements into a structure from the Materials Project or the Crystallography Open Database and relaxing it with the learned potential PET-OMat"}, "values": {"host_band_gap_eV": 2.29, "stable_charges": null, "transition_levels": [{"charges": "+1/-1", "above_valence_band_eV": null, "below_conduction_band_eV": null}]}, "ground_state": {"method": "r²SCAN", "program": "our DFT code", "energy_above_hull_meV_per_atom": 0, "magnetic_order": "none"}, "notes_on_the_results": {"notes": ["Charges from +1 to −1 were calculated, in a supercell of 70 atoms whose images lie 11.2 Å apart. There, at one mean-value k-point, away from Γ, VASP relaxed 13 defect structures with PBEsol, and then, with r²SCAN, the best at each charge that the defect held. A relaxation stops, often at its first step in the second functional, once it is predicted to gain under 4 meV more in the first or 8 meV in the second, and that gain is counted. One that runs out of steps may have up to 50 meV left. The size correction (after Kumagai and Oba) uses a static permittivity of 13.9 to 15.1 by axis. Of three sites it is on the one that is lowest at a charge of +1, by 0.02 and 0.37 eV in PBEsol. Its other charges were started only there, and on another site its levels may differ.", "VASP then ran HSE06 on two of the defect's structures and on the perfect cell, with the atoms held. Those are the states that were stable in r²SCAN or might become so, and the hybrid hasn't tested any other charge. The valence-band top is the perfect cell's highest level, moved by r²SCAN's step from its k-point to the true top, and the gap of 2.3 eV is HSE06's by our DFT code.", "As the Fermi level rises through the gap, the defect's charge seems to go from +1 to −1. (+1/−1) isn't settled: at a charge of 0, the search for a trapped electron found only one that has at most a quarter of its orbital on any one atom, and whose depth this method can't give. Whatever that state's energy, the charges +1 and −1 cross 2.18 eV above the valence-band top and 0.11 eV below the conduction-band bottom, so the donor level is at least that deep. The charge of −1 may not be stable at all, since the state at a charge of 0 may lie lower.", "Counting from the valence-band top, the study from r²SCAN's energies, in the same gap, has (+1/−1) unsettled at 2.15 eV.", "At a charge of +1, it has 6 S at 2.93 to 3.37 Å and 7 Ag at 3.35 to 3.54 Å, where Ag had 2 S at 2.38 Å and 4 Ag at 2.80 to 2.98 Å, and lies 1.9 Å off the site, and 3 Ag atoms have moved 1.2 to 1.4 Å away from the defect's site. At a charge of −1, it has 6 S at 2.96 to 3.36 Å and 5 Ag at 3.17 to 3.34 Å, where Ag had 2 S at 2.38 Å and 4 Ag at 2.80 to 2.98 Å, and lies 1.8 Å off the site, and 2 Ag atoms have moved 1.3 to 1.4 Å off their sites.", "At a charge of −1 at least one starting structure didn't settle, or rearranged the whole cell, and is left out."], "on_the_method": {"known_error": "This sort of defect wasn't checked systematically, but donors' levels deeper than 0.1 eV were 0.3 eV from measured ones on average, and anion vacancies' 0.5 eV."}}, "run_times": {"this_property": ["Our DFT code, r²SCAN single point (14 atoms, 36 k-points): 16 s on 4 vCPUs (Intel Xeon Platinum 8488C).", "Our DFT code, HSE06 single point with band energies (14 atoms, 36 k-points, bands at 2 k-points): 69 s on 16 vCPUs (AMD EPYC).", "Our DFT code, r²SCAN single point with band energies (14 atoms, 96 k-points, bands at 4 k-points): 42 s on 4 vCPUs (Intel Xeon).", "Our DFT code, r²SCAN DFPT Γ-point phonons, permittivity and Born charges with their ground state (14 atoms, 60 k-points, further k-points of its own for the field's response): 82 s on 16 vCPUs (AMD EPYC).", "pydefect, finite-size charge corrections, 18 runs: 2 to 3 s each on 4 vCPUs (AMD EPYC), summing to 39 s.", "Its runs, timed or not, include those on the perfect crystal, and the semilocal search for the defect's structures."]}}